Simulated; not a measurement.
{"formula": "C2H3N3S", "space_group": "P2_1/c", "property": "refractive index and optical absorption", "method": {"name": "r²SCAN+rVV10 by independent particles, moved to HSE06's gap, without excitons, local fields, phonons or spin–orbit coupling", "program": "dft", "known_error": "In our tests on three crystals of molecules or rare-gas atoms the refractive index was 6 to 9% too high, partly because their relaxed cells are denser than the measured ones."}, "notes": ["Local fields, which are strong in a molecule or a molecular ion, would lower the index most along its bonds, and can halve the birefringence.", "The onsets rest on HSE06's gap, which is too narrow in such crystals, and leave out excitons, which lower a real edge and so take back much of that error, or reverse it. In our two tests, that gap lay 0.3 and 0.4 eV above the measured edge of absorption.", "Coordinates of k are in the reciprocal axes of the conventional cell.", "The remaining notes are on the crystal's structure and ground state.", "In a crystal of molecules, the gap in r²SCAN+rVV10 was typically 35 to 45% narrower than by G₀W₀ in our tests."], "values": {"refractive_index_at_long_wavelengths": 1.86, "electronic_permittivity": 3.45, "refractive_index_at_589_nm": 1.91, "refractive_index_at_589_nm_by_polarisation": {"along b": 1.76, "at 22° from a": 1.93, "at 54° from c": 2.03}, "birefringence_at_long_wavelengths": 0.257, "birefringence_at_589_nm": 0.274, "abbe_number": 24, "onset_of_direct_absorption_at_1_per_μm_eV": 4.55, "onset_above_band_gap_eV": 0.02, "onset_of_direct_absorption_at_10_per_μm_eV": 4.61, "direct_absorption_at_589_nm_per_μm": 0, "efficiency_of_an_ideal_solar_cell_0.5_μm_thick_by_direct_absorption_percent": 0.0}, "structure": {"cell": {"a": 5.468, "b": 13.285, "c": 6.304, "beta": 122.04}, "sites": [["C", "4e", 0.1091, 0.1706, -0.0012], ["C", "4e", 0.3527, 0.5916, 0.679], ["H", "4e", 0.3048, 0.2093, 0.0433], ["H", "4e", 0.2665, 0.073, 0.4938], ["H", "4e", 0.3017, 0.0084, 0.7583], ["N", "4e", 0.078, 0.1231, 0.1624], ["N", "4e", 0.1838, 0.5783, 0.4339], ["N", "4e", 0.3827, 0.0546, 0.6794], ["S", "4e", 0.1895, 0.6639, 0.8025]], "relaxed_in": "r²SCAN+rVV10", "starting_structure": "a measured one from the Crystallography Open Database"}, "ground_state": {"method": "r²SCAN+rVV10", "program": "dft", "energy_above_hull_meV_per_atom": 223, "magnetic_order": "none"}, "notes_on_the_results": {"notes": ["Every transition is moved up by 0.90 eV, which makes the least direct gap 4.55 eV, as in HSE06. That is also its band gap, to within 0.02 eV.", "The transition across r²SCAN+rVV10's least direct gap, at a point near k = (0.44, 0, −0.3), is weak: its Kane energy 2|p|²/m is 0.28 eV, as a mean over polarisations. The first transition at that point whose mean Kane energy is 1 eV or more lies 0.21 eV higher. But absorption is strong just above that gap, so the transition across the least direct gap doesn't describe the edge.", "The polarisations' onsets lie close together: their spread, from where one reaches 1 per μm to where all do, is 0.06 eV.", "Up to 12 eV, the mean ε₂, smoothed by 0.1 eV, has 6 peaks, of which the lowest in energy and the most prominent are 4.6 at 4.9 eV, 4.7 at 7.0 eV, 3.7 at 8.1 eV and 3.0 at 10.9 eV."]}, "run_times": {"this_property": ["HSE06 single point with band energies (36 atoms, 16 k-points, bands at 8 k-points): 20 s on 16 vCPUs (AMD EPYC).", "r²SCAN+rVV10 single point with independent-particle optics (36 atoms, 48 k-points, 156 bands, k·p interpolation between the k-points): 25 s on 16 vCPUs (AMD EPYC).", "r²SCAN+rVV10 single point with independent-particle optics (36 atoms, 48 k-points, 1 k-point for the optics, 57 empty bands): 15 s on 16 vCPUs (AMD EPYC).", "Together these used 16 vCPU-minutes."]}}